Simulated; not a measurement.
{"formula": "YTaO4", "space_group": "I4_1/a", "property": "band gap", "method": {"name": "HSE06, without phonons or spin–orbit coupling, but for the values that name the coupling", "program": "dft"}, "notes": ["HSE06's band edges were sought on its k-mesh, at points where the ground state's bands lie at or near their edges, and where its own levels pointed to a narrower gap. So a place that symmetry doesn't fix is usually taken from those bands, and is only rough.", "The change that spin–orbit coupling makes to the gap is from HSE06 made self-consistent with it.", "Coordinates of k are in the reciprocal axes of the conventional cell."], "caution": "The crystal's structure or ground state is in some doubt; see the notes after the results.", "structure": {"origin_choice": 2, "cell": {"a": 5.198, "c": 10.96}, "sites": [["Y", "4a", 0, 0.25, 0.125], ["Ta", "4b", 0, 0.25, 0.625], ["O", "16f", 0.1793, 0.0015, 0.7156]], "relaxed_in": "r²SCAN", "starting_structure": "a guess, made by putting other elements into another crystal's structure, and relaxing or resizing it with learned potentials"}, "values": {"band_gap_eV": 6.09, "gap_type": "indirect", "valence_top_at": "zone-boundary point k = (0, 0, 1)", "conduction_bottom_at": "near k = (0.42, 0.55, 0.08)", "least_direct_gap_eV": 6.38, "least_direct_gap_at": "near k = (0, 0, 0.88)", "band_gap_with_spin_orbit_eV": 6.08, "least_direct_gap_with_spin_orbit_eV": 6.36}, "measured": ["Measured on YTaO4 (C2/c): band gap 5.0 eV (transmittance).", "Measured on YTaO4 (P2/c): band gap 5.1 eV (powder, absorption edge and luminescence excitation).", "Measured on YTaO4 (phase not stated): optical gap 5.2 eV (luminescence excitation spectrum).", "Measured on YTaO4 (C2/c): optical gap 5.0 eV (single crystal, absorption edge from Tauc plots of polarized transmittance)."], "ground_state": {"method": "r²SCAN", "program": "dft", "energy_above_hull_meV_per_atom": 15, "band_gap_eV": 4.97, "band_gap_with_spin_orbit_eV": 4.95, "magnetic_order": "none"}, "notes_on_the_results": {"notes": ["The remaining notes are on the crystal's structure and ground state.", "The crystal lies 15 meV per atom above another structure of this formula, a measured one (COD 1535553) in space group P2/c."], "on_the_method": {"known_error": "In our tests on 35 oxides of early transition metals to which it gave over 4 eV, HSE06's gap was always wider than the measured one, mostly an edge of absorption, by 1.0 eV on average."}}, "run_times": {"this_property": ["HSE06 single point with band energies, 2 runs (12 atoms, 32 k-points): 10 s (bands at 2 k-points) and 12 s (bands at 6 k-points) on 16 vCPUs (AMD EPYC).", "HSE06+SOC single point with band energies (12 atoms, 32 k-points, bands at 2 k-points): 67 s on 16 vCPUs (AMD EPYC).", "Together these used 24 vCPU-minutes."]}}